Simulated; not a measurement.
{"formula": "CuNi3O4", "space_group": "Cmmm", "property": "magnetic ground state among collinear orders", "method": {"name": "r²SCAN+U (U = 3 eV on Cu and 2.4 eV on Ni)", "program": "dft", "known_error": "On oxides and halides with a U in our tests, it told rightly whether a magnet has a net moment or is an antiferromagnet in 158 of 184, missed measured ordered moments by 0.3 μB on average, and gave an order to 10 of 11 that really have none. Its competing phases and elements may have used one too. Put on one zero, their energies agreed within 0.13 meV per atom in nine of ten, but about one magnetic run in fifty ended in another state."}, "notes": ["The moments are spins alone, and a site's is that within a sphere whose radius is about 0.4 of its atom's shortest bond.", "A label such as Ni1 counts that element's sites, in the structure's order.", "In our tests on ten oxides and oxychlorides of divalent Cu, the gap in r²SCAN with a U missed measured ones by 0.4 eV on average, and was from 1.0 too narrow to 0.4 too wide.", "Where Cu is beyond divalent, the gap and the moments can be false: r²SCAN with a U gave both to LaCuO₃, whose films are paramagnetic metals (Wang et al., arXiv:2504.07369, 2025)."], "caution": "Some of these results are doubtful; see the notes after them.", "structure": {"cell": {"a": 5.833, "b": 8.761, "c": 2.904}, "sites": [["Cu", "2a", 0, 0, 0], ["Ni", "2b", 0.5, 0, 0], ["Ni", "4f", 0.25, 0.25, 0.5], ["O", "4h", 0.2368, 0, 0.5], ["O", "4i", 0, 0.2706, 0]], "relaxed_in": "r²SCAN+U (U = 3 eV on Cu and 2.4 eV on Ni)", "starting_structure": "a calculated one from the Materials Project"}, "values": {"magnetic_order": "antiferromagnetic", "kind_of_order_is_decided_in_this_method": false, "net_moment_μB_per_formula_unit": 0.0, "site_moments_μB": {"Cu": [0.65, -0.65], "Ni1": [1.63, -1.63], "Ni2": [1.66, -1.66], "O2": [0.03, -0.03]}, "list_of_orders": [{"order": "the ground state's order (spins opposed in all of the Cu–Cu pairs at 2.91 Å, half of the Ni2–Ni2 pairs at 2.91 Å, none of the Cu–Ni1 pairs at 2.92 Å, half of the Cu–Ni2 pairs at 3.02 Å, all of the Cu–Ni1 pairs at 4.12 Å, all of the Ni2–Ni2 pairs at 4.12 Å and all of the Cu–Ni1 pairs at 4.40 Å)", "energy_meV_per_magnetic_atom": -51}, {"order": "spins opposed in none of the Cu–Cu pairs at 2.91 Å, half of the Ni2–Ni2 pairs at 2.91 Å, all of the Cu–Ni1 pairs at 2.92 Å, half of the Cu–Ni2 pairs at 3.02 Å, all of the Cu–Ni1 pairs at 4.12 Å, all of the Ni2–Ni2 pairs at 4.12 Å and all of the Cu–Ni1 pairs at 4.40 Å", "energy_meV_per_magnetic_atom": -50}, {"order": "spins opposed in all of the Cu–Cu pairs at 2.91 Å, half of the Ni2–Ni2 pairs at 2.91 Å, none of the Cu–Ni1 pairs at 2.92 Å, half of the Cu–Ni2 pairs at 3.02 Å, all of the Cu–Ni1 pairs at 4.12 Å, all of the Ni2–Ni2 pairs at 4.12 Å and none of the Cu–Ni1 pairs at 4.40 Å", "energy_meV_per_magnetic_atom": -38}, {"order": "Cu opposed to Ni (spins opposed in none of the Cu–Cu pairs at 2.91 Å, none of the Ni2–Ni2 pairs at 2.91 Å, all of the Cu–Ni1 pairs at 2.92 Å, all of the Cu–Ni2 pairs at 3.02 Å, all of the Cu–Ni1 pairs at 4.12 Å, none of the Ni2–Ni2 pairs at 4.12 Å and all of the Cu–Ni1 pairs at 4.40 Å)", "energy_meV_per_magnetic_atom": 0}]}, "ground_state": {"method": "r²SCAN+U", "program": "dft", "energy_above_hull_meV_per_atom": 35}, "notes_on_the_results": {"notes": ["By their coarse meshes of k-points, the list's energies can be several meV off.", "Another structure of this formula, one from the Materials Project in space group C2/m, lies 18 meV per atom below the crystal.", "The magnetic order is undecided, since the lowest states are too close to rank with confidence. One of them has a net moment of 1.0 μB per formula unit, and the values are for another. Spins are opposed in all of the Cu–Cu pairs at 2.90 Å and in all of the Ni1–Ni1 pairs at 2.90 Å. The pairs that O bridges at over 140° are Cu–O–Ni at 4.12 Å (177°) and 4.38 Å (180°), all opposed; and Ni–O–Ni at 4.12 Å (170°) and 4.38 Å (176°), all opposed.", "This is the lowest state found from 19 collinear starts. The list's distances and energies, per Cu or Ni atom, are from rougher runs with fewer k-points, on the structure relaxed from parallel spins. With the two compared states relaxed and with the full k-points, this state lies 52 meV per Cu or Ni atom below the state that parallel spins led to. Some spins of a parallel start turned over by themselves, so there is no relaxed parallel state to compare with. The list leaves out further states, from −38 up.", "The electrons with a U may settle in several states, and this is the lowest that a search found in this cell."]}}